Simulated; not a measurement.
{"material": "monolayer SnO on AuAl₂(111)", "family": "contacts to monolayer semiconductors", "design": {"channel": "SnO", "contact": "AuAl2", "face": null}, "system": "monolayer SnO on AuAl₂(111)", "channel": "SnO", "contact": "AuAl₂", "contact_structure": "fluorite", "contact_face": "(111)", "method": "One unstrained sheet on a slab of the contact, relaxed in r²SCAN+rVV10 by our DFT code, with 0.1 eV of Gaussian smearing, from a structure that the learned potential PET-MAD had chosen and relaxed. The Fermi level and the electrostatic potential are from r²SCAN+rVV10 single points in our DFT code. The work of separation is from r²SCAN+rVV10 single points on the whole and its two parts, in our DFT code. The free sheet's HSE06 band edges, from our DFT code, with corrections for spin–orbit coupling and the k-mesh from r²SCAN+rVV10 in VASP 6.6.1 (our patched build), are placed by the electrostatic potential at the sheet's innermost atoms. The values are the cells' weighted mean. The sheet can shift the work function even of this contact's underside, so that is taken from a single point on each bare slab, with the contact's atoms left in place, in r²SCAN+rVV10 in our DFT code. The change in the vacuum level is counted from that bare underside too, so it includes any change that the sheet makes by moving the contact's top atoms.", "check_against_measurements": {"summary": "Against published spectra of 18 monolayers on clean conductors (such as those of Bruix et al.), hole barriers were 0.20 eV off (root mean square, and 0.64 at worst), and the change from one channel to another 0.13 eV off, while three monolayer transistors' electron barriers (Xing et al. and Liu et al.) were 0.16 to 0.63 eV under the calculated ones. The change from one contact to another is much less sure: in those spectra it was 0.23 eV off, no better than predicting no change (0.20), and in devices, mostly of thicker flakes that were calculated as one sheet, it was 0.34 eV off against 0.42, a gain that rests on one laboratory's series, with only 5 of 14 large calculated changes measured at half their size or more. One more measured contact gave no result, as its relaxation didn't settle. A later comparison, with one spectrum each of MoSSe, WSSe, PtTe₂, phosphorene, arsenene and PbI₂ (such as that of Sakano et al.), was worse: their hole barriers were 0.38 eV off (0.73 for phosphorene), and a change of channel 0.41 eV, against 0.73 for predicting none. Beyond those, only the dichalcogenides of Mo and W, PtSe₂, InSe and GaSe were compared. The other properties, the metallic compounds and most of the other contacts weren't.", "properties": {"electron barrier": {"bar": "missed, with an error of 0.23 eV in a change of contact in spectra, against 0.20 for predicting no change, though it met the bar in devices and, over all the spectra, for a change of channel", "least_change_taken_as_resolved": "0.45 eV"}, "hole barrier": {"bar": "missed, with an error of 0.23 eV in a change of contact in spectra, against 0.20 for predicting no change, though it met the bar in devices and, over all the spectra, for a change of channel", "least_change_taken_as_resolved": "0.45 eV"}}, "failed": {"a barrier's change between two contacts, against spectra": "an error in a change of 0.23 eV, against a bar of 0.40 and 0.20 for predicting no change, though it beat that against devices"}}, "limits": "This is an ideal, clean and static contact to an undoped sheet, unlike a metal that is evaporated straight onto one. The free sheet's edges are moved rigidly, which leaves out the contact's screening of the gap and the mixing of their states. Barriers read from transistors can be far lower. Only pure Fe, Co and Ni have spin, and no charge density wave is looked for, though a contact's free top layer can relax into one. A thin slab's work function and the change in its vacuum level swing with its thickness, and the sheet can settle differently on each slab. Here the two slabs' changes are 0.25 eV apart (5.7% of the work function).", "caution": "Some of these results are doubtful; see the notes after them.", "definitions": "The electron barrier is the sheet's conduction edge less the Fermi level, and the hole barrier the Fermi level less its valence edge. The spacing is between the two facing planes of atoms. The work of separation parts the two without letting either relax.", "free_sheet": {"structure": "litharge type", "lattice_A": [3.755, 3.755], "ionisation_energy_eV": 6.131, "electron_affinity_eV": 2.143}, "values": {"electron_barrier_eV": 1.614, "hole_barrier_eV": 2.375, "work_function_of_slab_underside_eV": 4.325, "vacuum_level_change_on_adding_sheet_eV": -0.543, "rigid_work_of_separation_J_per_m2": 0.916, "spacing_between_outer_planes_A": 2.588}, "cells": [{"contact_thickness": "9 planes", "contact_strains": [0.0226, 0.0122], "area_A2": 112.79, "weight": 0.5, "values": {"electron_barrier_eV": 1.635, "hole_barrier_eV": 2.354, "work_function_of_slab_underside_eV": 4.212, "vacuum_level_change_on_adding_sheet_eV": -0.42, "rigid_work_of_separation_J_per_m2": 1.045, "spacing_between_outer_planes_A": 2.566}, "largest_force_eV_per_A": 0.023, "structure_from_learned_potential": {"cell_A": [[-7.51, 0.0, 0.0], [-3.755, -15.019, 0.0], [0.0, 0.0, 27.145]], "symbols": ["Sn", "Sn", "O", "O", "Sn", "Sn", "O", "O", "Sn", "Sn", "O", "O", "Sn", "Sn", "O", "O", "Sn", "Sn", "O", "O", "Sn", "Sn", "O", "O", "Sn", "Sn", "O", "O", "Sn", "Sn", "O", "O", "Al", "Al", "Al", "Al", "Al", "Al", "Al", "Au", "Au", "Au", "Au", "Au", "Au", "Au", "Al", "Al", "Al", "Al", "Al", "Al", "Al", "Al", "Al", "Al", "Al", "Al", "Al", "Al", "Au", "Au", "Au", "Au", "Au", "Au", "Au", "Al", "Al", "Al", "Al", "Al", "Al", "Al", "Al", "Al", "Al", "Al", "Al", "Al", "Al", "Au", "Au", "Au", "Au", "Au", "Au", "Au", "Al", "Al", "Al", "Al", "Al", "Al", "Al"], "positions_A": [[-16.654, -20.936, 20.045], [-14.704, -19.037, 17.718], [-16.647, -19.07, 18.812], [-14.736, -20.94, 19.003], [-16.647, -17.198, 20.054], [-14.704, -15.358, 17.722], [-16.647, -15.32, 18.818], [-14.723, -17.194, 19.04], [-16.652, -13.453, 20.048], [-14.745, -11.65, 17.728], [-16.642, -11.568, 18.825], [-14.736, -13.45, 19.001], [-12.837, -20.967, 20.099], [-11.033, -19.077, 17.761], [-12.816, -19.08, 18.985], [-10.999, -20.982, 18.79], [-12.834, -17.195, 20.145], [-11.03, -15.312, 17.762], [-12.816, -15.31, 18.984], [-11.003, -17.194, 18.802], [-12.838, -13.422, 20.1], [-11.008, -11.523, 17.721], [-12.853, -11.557, 18.857], [-10.998, -13.404, 18.798], [-12.876, -9.676, 20.03], [-10.99, -7.725, 17.728], [-12.891, -7.802, 18.824], [-10.994, -9.635, 18.853], [-9.114, -9.694, 20.031], [-7.253, -7.845, 17.717], [-9.094, -7.814, 18.858], [-7.239, -9.734, 18.838], [-7.535, -4.291, 15.04], [-3.722, -2.155, 15.168], [-0.026, -0.023, 15.042], [-7.517, -8.56, 15.041], [-3.741, -6.48, 15.115], [-7.496, -12.85, 15.107], [-3.763, -10.77, 15.048], [-5.02, -8.634, 14.418], [-8.783, -6.418, 14.41], [-5.022, -4.32, 14.44], [-5.027, -12.916, 14.41], [-8.776, -10.698, 14.418], [-1.274, -2.158, 14.414], [-8.778, -15.012, 14.439], [-6.271, -6.466, 13.652], [-2.54, -4.287, 13.629], [-6.265, -2.156, 13.668], [-6.284, -10.766, 13.638], [-2.53, -8.565, 13.637], [-6.294, -15.047, 13.63], [-10.028, -12.865, 13.651], [-1.252, -2.146, 11.813], [-8.761, -15.02, 11.813], [-5.006, -12.874, 11.813], [-8.761, -6.437, 11.813], [-5.006, -4.291, 11.813], [-8.761, -10.728, 11.813], [-5.006, -8.583, 11.813], [-6.258, -6.437, 11.031], [-2.503, -4.291, 11.031], [-6.258, -2.146, 11.031], [-6.258, -10.728, 11.031], [-2.503, -8.583, 11.031], [-6.258, -15.02, 11.031], [-10.013, -12.874, 11.031], [-7.51, -4.291, 10.168], [-3.755, -2.146, 10.168], [0.0, 0.0, 10.168], [-7.51, -8.583, 10.168], [-3.755, -6.437, 10.168], [-7.51, -12.874, 10.168], [-3.755, -10.728, 10.168], [-2.503, 0.0, 8.43], [-10.013, -12.874, 8.43], [-6.258, -10.728, 8.43], [-2.503, -4.291, 8.43], [-6.258, -2.146, 8.43], [-2.503, -8.583, 8.43], [-6.258, -6.437, 8.43], [-7.51, -4.291, 7.554], [-3.755, -2.146, 7.554], [0.0, 0.0, 7.554], [-7.51, -8.583, 7.554], [-3.755, -6.437, 7.554], [-7.51, -12.874, 7.554], [-3.755, -10.728, 7.554], [-1.252, -2.146, 7.0], [-8.761, -15.02, 7.0], [-5.006, -12.874, 7.0], [-8.761, -6.437, 7.0], [-5.006, -4.291, 7.0], [-8.761, -10.728, 7.0], [-5.006, -8.583, 7.0]]}, "structure_after_dft": {"cell_A": [[-7.51, 0.0, 0.0], [-3.755, -15.019, 0.0], [0.0, 0.0, 27.145]], "symbols": ["Sn", "Sn", "O", "O", "Sn", "Sn", "O", "O", "Sn", "Sn", "O", "O", "Sn", "Sn", "O", "O", "Sn", "Sn", "O", "O", "Sn", "Sn", "O", "O", "Sn", "Sn", "O", "O", "Sn", "Sn", "O", "O", "Al", "Al", "Al", "Al", "Al", "Al", "Al", "Au", "Au", "Au", "Au", "Au", "Au", "Au", "Al", "Al", "Al", "Al", "Al", "Al", "Al", "Al", "Al", "Al", "Al", "Al", "Al", "Al", "Au", "Au", "Au", "Au", "Au", "Au", "Au", "Al", "Al", "Al", "Al", "Al", "Al", "Al", "Al", "Al", "Al", "Al", "Al", "Al", "Al", "Au", "Au", "Au", "Au", "Au", "Au", "Au", "Al", "Al", "Al", "Al", "Al", "Al", "Al"], "positions_A": [[-16.722, -20.899, 19.995], [-14.747, -18.97, 17.388], [-16.645, -19.09, 18.669], [-14.768, -21.172, 19.244], [-16.614, -17.207, 19.884], [-14.731, -15.405, 17.467], [-16.657, -15.297, 18.7], [-14.724, -17.18, 18.854], [-16.722, -13.482, 20.006], [-14.782, -11.695, 17.797], [-16.744, -11.539, 18.833], [-14.768, -13.258, 19.212], [-12.814, -20.937, 20.061], [-11.057, -19.094, 17.667], [-12.806, -19.102, 18.896], [-11.002, -20.992, 18.613], [-12.882, -17.204, 20.001], [-11.048, -15.292, 17.675], [-12.801, -15.287, 18.9], [-11.001, -17.195, 18.675], [-12.814, -13.445, 20.061], [-11.033, -11.465, 17.693], [-12.819, -11.534, 18.829], [-11.005, -13.39, 18.632], [-12.912, -9.684, 20.031], [-11.021, -7.682, 17.807], [-13.001, -7.838, 18.835], [-11.022, -9.577, 18.878], [-9.142, -9.688, 20.034], [-7.279, -7.899, 17.689], [-9.048, -7.841, 18.841], [-7.268, -9.805, 18.846], [-7.548, -4.275, 15.002], [-3.785, -2.143, 15.129], [-0.038, -0.011, 15.011], [-7.524, -8.556, 15.048], [-3.742, -6.437, 15.173], [-7.5, -12.856, 15.156], [-3.765, -10.747, 15.054], [-5.024, -8.596, 14.402], [-8.801, -6.417, 14.384], [-5.045, -4.31, 14.386], [-5.044, -12.888, 14.386], [-8.78, -10.704, 14.398], [-1.31, -2.142, 14.369], [-8.797, -14.991, 14.393], [-6.284, -6.449, 13.702], [-2.556, -4.283, 13.666], [-6.286, -2.139, 13.692], [-6.291, -10.738, 13.705], [-2.54, -8.561, 13.704], [-6.311, -15.02, 13.674], [-10.04, -12.854, 13.703], [-1.252, -2.146, 11.8], [-8.761, -15.02, 11.8], [-5.006, -12.874, 11.8], [-8.761, -6.437, 11.8], [-5.006, -4.291, 11.8], [-8.761, -10.728, 11.8], [-5.006, -8.583, 11.8], [-6.258, -6.437, 11.06], [-2.503, -4.291, 11.06], [-6.258, -2.146, 11.06], [-6.258, -10.728, 11.06], [-2.503, -8.583, 11.06], [-6.258, -15.02, 11.06], [-10.013, -12.874, 11.06], [-7.51, -4.291, 10.248], [-3.755, -2.146, 10.248], [0.0, 0.0, 10.248], [-7.51, -8.583, 10.248], [-3.755, -6.437, 10.248], [-7.51, -12.874, 10.248], [-3.755, -10.728, 10.248], [-2.503, 0.0, 8.412], [-10.013, -12.874, 8.412], [-6.258, -10.728, 8.412], [-2.503, -4.291, 8.412], [-6.258, -2.146, 8.412], [-2.503, -8.583, 8.412], [-6.258, -6.437, 8.412], [-7.51, -4.291, 7.668], [-3.755, -2.146, 7.668], [0.0, 0.0, 7.668], [-7.51, -8.583, 7.668], [-3.755, -6.437, 7.668], [-7.51, -12.874, 7.668], [-3.755, -10.728, 7.668], [-1.252, -2.146, 7.049], [-8.761, -15.02, 7.049], [-5.006, -12.874, 7.049], [-8.761, -6.437, 7.049], [-5.006, -4.291, 7.049], [-8.761, -10.728, 7.049], [-5.006, -8.583, 7.049]]}}, {"contact_thickness": "12 planes", "contact_strains": [0.0226, 0.0122], "area_A2": 112.79, "weight": 0.5, "values": {"electron_barrier_eV": 1.593, "hole_barrier_eV": 2.395, "work_function_of_slab_underside_eV": 4.439, "vacuum_level_change_on_adding_sheet_eV": -0.666, "rigid_work_of_separation_J_per_m2": 0.787, "spacing_between_outer_planes_A": 2.61}, "largest_force_eV_per_A": 0.035, "structure_from_learned_potential": {"cell_A": [[-7.51, 0.0, 0.0], [-3.755, -15.019, 0.0], [0.0, 0.0, 30.586]], "symbols": ["Sn", "Sn", "O", "O", "Sn", "Sn", "O", "O", "Sn", "Sn", "O", "O", "Sn", "Sn", "O", "O", "Sn", "Sn", "O", "O", "Sn", "Sn", "O", "O", "Sn", "Sn", "O", "O", "Sn", "Sn", "O", "O", "Al", "Al", "Al", "Al", "Al", "Al", "Al", "Au", "Au", "Au", "Au", "Au", "Au", "Au", "Al", "Al", "Al", "Al", "Al", "Al", "Al", "Al", "Al", "Al", "Al", "Al", "Al", "Al", "Au", "Au", "Au", "Au", "Au", "Au", "Au", "Al", "Al", "Al", "Al", "Al", "Al", "Al", "Al", "Al", "Al", "Al", "Al", "Al", "Al", "Au", "Au", "Au", "Au", "Au", "Au", "Au", "Al", "Al", "Al", "Al", "Al", "Al", "Al", "Al", "Al", "Al", "Al", "Al", "Al", "Al", "Au", "Au", "Au", "Au", "Au", "Au", "Au", "Al", "Al", "Al", "Al", "Al", "Al", "Al"], "positions_A": [[-12.876, -11.791, 23.477], [-11.012, -9.948, 21.164], [-12.858, -9.909, 22.301], [-10.998, -11.828, 22.299], [-12.844, -8.039, 23.534], [-11.032, -6.157, 21.198], [-12.824, -6.154, 22.408], [-11.002, -8.061, 22.239], [-12.836, -4.275, 23.586], [-11.04, -2.387, 21.208], [-12.817, -2.389, 22.438], [-11.006, -4.274, 22.24], [-9.12, -11.769, 23.482], [-7.24, -9.823, 21.172], [-9.136, -9.898, 22.267], [-7.243, -11.731, 22.293], [-9.145, -8.012, 23.486], [-7.204, -6.1, 21.164], [-9.143, -6.144, 22.259], [-7.231, -8.008, 22.428], [-9.145, -4.269, 23.498], [-7.198, -2.428, 21.162], [-9.144, -2.394, 22.259], [-7.22, -4.27, 22.49], [-9.146, -0.531, 23.493], [-7.235, 1.274, 21.176], [-9.137, 1.355, 22.268], [-7.227, -0.526, 22.454], [-5.331, -0.5, 23.554], [-3.505, 1.398, 21.17], [-5.345, 1.369, 22.316], [-3.495, -0.481, 22.244], [-7.476, -4.312, 18.605], [-3.782, -2.167, 18.487], [0.017, 0.024, 18.56], [-7.498, -8.631, 18.551], [-3.779, -6.438, 18.48], [-7.521, -12.917, 18.491], [-3.762, -10.708, 18.492], [-5.028, -8.567, 17.855], [-8.777, -6.474, 17.882], [-5.028, -4.302, 17.858], [-5.022, -12.847, 17.867], [-8.777, -10.783, 17.864], [-1.266, -2.143, 17.894], [-8.782, -15.06, 17.856], [-6.293, -6.436, 17.071], [-2.507, -4.304, 17.114], [-6.294, -2.17, 17.072], [-6.285, -10.716, 17.082], [-2.518, -8.617, 17.095], [-6.271, -15.015, 17.098], [-10.04, -12.913, 17.081], [-1.252, -2.146, 15.253], [-8.761, -15.02, 15.253], [-5.006, -12.874, 15.253], [-8.761, -6.437, 15.253], [-5.006, -4.291, 15.253], [-8.761, -10.728, 15.253], [-5.006, -8.583, 15.253], [-6.258, -6.437, 14.473], [-2.503, -4.291, 14.473], [-6.258, -2.146, 14.473], [-6.258, -10.728, 14.473], [-2.503, -8.583, 14.473], [-6.258, -15.02, 14.473], [-10.013, -12.874, 14.473], [-7.51, -4.291, 13.61], [-3.755, -2.146, 13.61], [0.0, 0.0, 13.61], [-7.51, -8.583, 13.61], [-3.755, -6.437, 13.61], [-7.51, -12.874, 13.61], [-3.755, -10.728, 13.61], [-2.503, 0.0, 11.864], [-10.013, -12.874, 11.864], [-6.258, -10.728, 11.864], [-2.503, -4.291, 11.864], [-6.258, -2.146, 11.864], [-2.503, -8.583, 11.864], [-6.258, -6.437, 11.864], [-7.51, -4.291, 11.018], [-3.755, -2.146, 11.018], [0.0, 0.0, 11.018], [-7.51, -8.583, 11.018], [-3.755, -6.437, 11.018], [-7.51, -12.874, 11.018], [-3.755, -10.728, 11.018], [-1.252, -2.146, 10.181], [-8.761, -15.02, 10.181], [-5.006, -12.874, 10.181], [-8.761, -6.437, 10.181], [-5.006, -4.291, 10.181], [-8.761, -10.728, 10.181], [-5.006, -8.583, 10.181], [-7.51, -12.874, 8.427], [-3.755, -10.728, 8.427], [-7.51, -8.583, 8.427], [-3.755, -2.146, 8.427], [0.0, 0.0, 8.427], [-3.755, -6.437, 8.427], [-7.51, -4.291, 8.427], [-1.252, -2.146, 7.555], [-8.761, -15.02, 7.555], [-5.006, -12.874, 7.555], [-8.761, -6.437, 7.555], [-5.006, -4.291, 7.555], [-8.761, -10.728, 7.555], [-5.006, -8.583, 7.555], [-2.503, 0.0, 7.0], [-10.013, -12.874, 7.0], [-6.258, -10.728, 7.0], [-2.503, -4.291, 7.0], [-6.258, -2.146, 7.0], [-2.503, -8.583, 7.0], [-6.258, -6.437, 7.0]]}, "structure_after_dft": {"cell_A": [[-7.51, 0.0, 0.0], [-3.755, -15.019, 0.0], [0.0, 0.0, 30.586]], "symbols": ["Sn", "Sn", "O", "O", "Sn", "Sn", "O", "O", "Sn", "Sn", "O", "O", "Sn", "Sn", "O", "O", "Sn", "Sn", "O", "O", "Sn", "Sn", "O", "O", "Sn", "Sn", "O", "O", "Sn", "Sn", "O", "O", "Al", "Al", "Al", "Al", "Al", "Al", "Al", "Au", "Au", "Au", "Au", "Au", "Au", "Au", "Al", "Al", "Al", "Al", "Al", "Al", "Al", "Al", "Al", "Al", "Al", "Al", "Al", "Al", "Au", "Au", "Au", "Au", "Au", "Au", "Au", "Al", "Al", "Al", "Al", "Al", "Al", "Al", "Al", "Al", "Al", "Al", "Al", "Al", "Al", "Au", "Au", "Au", "Au", "Au", "Au", "Au", "Al", "Al", "Al", "Al", "Al", "Al", "Al", "Al", "Al", "Al", "Al", "Al", "Al", "Al", "Au", "Au", "Au", "Au", "Au", "Au", "Au", "Al", "Al", "Al", "Al", "Al", "Al", "Al"], "positions_A": [[-12.818, -11.789, 23.538], [-10.95, -9.993, 21.2], [-12.754, -9.924, 22.352], [-10.925, -11.844, 22.4], [-12.75, -8.017, 23.531], [-10.952, -6.172, 21.147], [-12.714, -6.166, 22.375], [-10.922, -8.067, 22.16], [-12.787, -4.26, 23.476], [-10.95, -2.369, 21.138], [-12.725, -2.369, 22.353], [-10.912, -4.266, 22.15], [-9.045, -11.762, 23.543], [-7.17, -9.817, 21.231], [-9.106, -9.91, 22.315], [-7.174, -11.697, 22.356], [-9.088, -7.982, 23.464], [-7.095, -6.131, 21.006], [-9.062, -6.163, 22.178], [-7.157, -8.089, 22.531], [-9.016, -4.262, 23.363], [-7.1, -2.405, 20.967], [-9.052, -2.376, 22.164], [-7.126, -4.278, 22.325], [-9.084, -0.552, 23.451], [-7.16, 1.302, 21.228], [-9.116, 1.387, 22.309], [-7.157, -0.424, 22.526], [-5.244, -0.523, 23.521], [-3.44, 1.452, 21.191], [-5.227, 1.395, 22.363], [-3.407, -0.477, 22.144], [-7.506, -4.298, 18.568], [-3.776, -2.157, 18.458], [0.031, -0.006, 18.579], [-7.482, -8.602, 18.575], [-3.775, -6.437, 18.467], [-7.509, -12.905, 18.523], [-3.748, -10.709, 18.532], [-5.025, -8.572, 17.824], [-8.777, -6.467, 17.829], [-5.047, -4.297, 17.819], [-5.009, -12.854, 17.842], [-8.764, -10.762, 17.838], [-1.27, -2.133, 17.821], [-8.783, -15.042, 17.821], [-6.291, -6.442, 17.061], [-2.516, -4.301, 17.095], [-6.292, -2.153, 17.056], [-6.278, -10.719, 17.093], [-2.517, -8.612, 17.098], [-6.272, -15.0, 17.097], [-10.034, -12.894, 17.091], [-1.252, -2.146, 15.24], [-8.761, -15.02, 15.24], [-5.006, -12.874, 15.24], [-8.761, -6.437, 15.24], [-5.006, -4.291, 15.24], [-8.761, -10.728, 15.24], [-5.006, -8.583, 15.24], [-6.258, -6.437, 14.463], [-2.503, -4.291, 14.463], [-6.258, -2.146, 14.463], [-6.258, -10.728, 14.463], [-2.503, -8.583, 14.463], [-6.258, -15.02, 14.463], [-10.013, -12.874, 14.463], [-7.51, -4.291, 13.646], [-3.755, -2.146, 13.646], [0.0, 0.0, 13.646], [-7.51, -8.583, 13.646], [-3.755, -6.437, 13.646], [-7.51, -12.874, 13.646], [-3.755, -10.728, 13.646], [-2.503, 0.0, 11.846], [-10.013, -12.874, 11.846], [-6.258, -10.728, 11.846], [-2.503, -4.291, 11.846], [-6.258, -2.146, 11.846], [-2.503, -8.583, 11.846], [-6.258, -6.437, 11.846], [-7.51, -4.291, 11.047], [-3.755, -2.146, 11.047], [0.0, 0.0, 11.047], [-7.51, -8.583, 11.047], [-3.755, -6.437, 11.047], [-7.51, -12.874, 11.047], [-3.755, -10.728, 11.047], [-1.252, -2.146, 10.23], [-8.761, -15.02, 10.23], [-5.006, -12.874, 10.23], [-8.761, -6.437, 10.23], [-5.006, -4.291, 10.23], [-8.761, -10.728, 10.23], [-5.006, -8.583, 10.23], [-7.51, -12.874, 8.427], [-3.755, -10.728, 8.427], [-7.51, -8.583, 8.427], [-3.755, -2.146, 8.427], [0.0, 0.0, 8.427], [-3.755, -6.437, 8.427], [-7.51, -4.291, 8.427], [-1.252, -2.146, 7.637], [-8.761, -15.02, 7.637], [-5.006, -12.874, 7.637], [-8.761, -6.437, 7.637], [-5.006, -4.291, 7.637], [-8.761, -10.728, 7.637], [-5.006, -8.583, 7.637], [-2.503, 0.0, 6.997], [-10.013, -12.874, 6.997], [-6.258, -10.728, 6.997], [-2.503, -4.291, 6.997], [-6.258, -2.146, 6.997], [-2.503, -8.583, 6.997], [-6.258, -6.437, 6.997]]}}], "notes_on_the_results": {"notes": ["a bond in the sheet has changed by over 10%, so the barriers only say where the free sheet's edges would lie"]}, "run_times": ["starting structure from the learned potential PET-MAD, 2 runs (95 to 116 atoms): 57 to 71 s each on 16 vCPUs (AMD EPYC).", "r²SCAN+rVV10 relaxation in our DFT code (95 atoms): 1,494 s on 16 vCPUs (Intel Xeon).", "r²SCAN+rVV10 single point in our DFT code, 2 runs (95 to 116 atoms): 103 to 128 s each on 60 vCPUs (AMD EPYC).", "r²SCAN+rVV10 single points on the whole and its two parts in our DFT code (95 atoms): 267 s on 16 vCPUs (AMD EPYC).", "r²SCAN+rVV10 relaxation in our DFT code (116 atoms): 316 s on 60 vCPUs (AMD EPYC).", "r²SCAN+rVV10 single points on the whole and its two parts in our DFT code (116 atoms): 139 s on 60 vCPUs (AMD EPYC).", "single point in r²SCAN+rVV10, in our DFT code, 2 runs (63 to 84 atoms): 45 to 146 s each on 16 vCPUs (AMD EPYC, Intel Xeon)."]}